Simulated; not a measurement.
{"formula": "SbOF", "space_group": "Pnma", "property": "point defect", "of": {"defect": "Cl on O's site"}, "method": {"name": "HSE06 supercell at one k-point, with the atoms held where r²SCAN+rVV10 left them after a search in PBEsol, and corrected for its size", "program": "VASP 6.6.1, with our DFT code for the band gap and the permittivities, and pydefect 0.10.1 for the correction", "known_error": "Twenty donors' levels were 0.13 eV from measured ones on average, but the eight deeper than 0.1 eV were 0.3 off and the worst 1.2."}, "notes": ["Charges from +1 to −1 were calculated, in a supercell of 48 atoms whose images lie 9.8 Å apart. There, at one mean-value k-point, away from Γ, VASP relaxed nine defect structures with PBEsol, and then, with r²SCAN+rVV10, the best at each charge that the defect held. A relaxation stops, often at its first step in the second functional, once it is predicted to gain under 4 meV more in the first or 8 meV in the second, and that gain is counted. One that runs out of steps may have up to 50 meV left. The size correction (after Kumagai and Oba) uses a static permittivity of 7 to 44 by axis.", "Only the nearest neighbours are listed, so longer bonds may be left out.", "The remaining notes are on the crystal's structure and ground state.", "The gap in r²SCAN+rVV10 is typically 20 to 30% too narrow, by our tests."], "caution": "Some of these results are doubtful; see the notes after them.", "values": {"host_band_gap_eV": 4.18, "stable_charges": [1, -1], "further_charges_may_be_stable": true, "transition_levels": [{"charges": "+1/-1", "above_valence_band_eV": 3.04, "below_conduction_band_eV": 1.15}]}, "structure": {"cell": {"a": 8.861, "b": 4.074, "c": 5.36}, "sites": [["Sb", "4c", 0.0718, 0.25, 0.2188], ["O", "4c", 0.4426, 0.25, 0.5891], ["F", "4c", 0.2666, 0.25, 0.0428]], "relaxed_in": "r²SCAN+rVV10", "starting_structure": "a measured one from the Crystallography Open Database"}, "ground_state": {"method": "r²SCAN+rVV10", "program": "our DFT code", "energy_above_hull_meV_per_atom": 0, "magnetic_order": "none"}, "notes_on_the_results": {"notes": ["VASP then ran HSE06 on three of the defect's structures and on the perfect cell, with the atoms held. Those are the states that were stable in r²SCAN or might become so, and the hybrid hasn't tested any other charge. The valence-band top is the perfect cell's highest level, moved by r²SCAN's step from its k-point to the true top, and the gap of 4.2 eV is HSE06's by our DFT code. These values leave out spin–orbit coupling, which narrows the ground state's gap by 0.03 eV.", "As the Fermi level rises through the gap, the defect's charge goes from +1 to −1. (+1/−1) lies 3.04 eV above the valence-band top and 1.15 eV below the conduction-band bottom. It takes more than one electron at once, but there the charge 0 lies 0.00 eV higher, so near that a negative U isn't shown.", "Counting from the valence-band top, the study from r²SCAN+rVV10's energies, in the same gap, has (+1/0) at 2.91 eV; (0/−1) at 2.94 eV.", "At a charge of +1, it has 4 Sb at 2.70 to 3.01 Å, 4 F at 2.80 to 3.13 Å and 2 O at 2.85 Å, where O had 3 Sb at 2.01 to 2.16 Å, 2 O at 2.47 Å and 4 F at 2.77 to 3.32 Å, and lies 1.1 Å off the site. At a charge of −1, it has 4 Sb at 2.78 to 2.86 Å, 4 F at 2.83 to 3.03 Å and 2 O at 3.11 Å, where O had 3 Sb at 2.01 to 2.16 Å, 2 O at 2.47 Å and 3 F at 2.77 to 2.89 Å, and lies 1.4 Å off the site, and 3 F atoms have moved 0.8 Å away from the defect's site.", "At a charge of −1 at least one starting structure didn't settle, or rearranged the whole cell, and is left out.", "HSE06 often makes so wide a gap too narrow, by a few tenths of an eV or, in the widest, by over 2 eV, so levels may lie further from one edge or both than is given, and one just inside the true gap may be missed."]}, "run_times": {"this_property": ["Our DFT code, r²SCAN single point, 2 runs (12 atoms): 7 s (48 k-points) and 9 s (180 k-points) on 4 vCPUs (AMD EPYC).", "Our DFT code, r²SCAN single point with band energies, 4 runs (12 atoms): from 9 s (48 k-points, bands at 6 k-points) to 19 s (48 k-points, bands at 84 k-points) on 4 vCPUs (AMD EPYC), summing to 52 s.", "Our DFT code, HSE06 single point with band energies (12 atoms, 32 k-points, bands at 3 k-points): 36 s on 16 vCPUs (AMD EPYC).", "Our DFT code, r²SCAN DFPT Γ-point phonons, permittivity and Born charges with their ground state (12 atoms, 48 k-points, further k-points of its own for the field's response): 24 s on 16 vCPUs (AMD EPYC).", "pydefect, finite-size charge corrections, 10 runs: 2 to 4 s each on 4 vCPUs, summing to 23 s.", "Its runs, timed or not, include those on the perfect crystal, and the semilocal search for the defect's structures."]}}